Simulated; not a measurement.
{"formula": "SnF3", "space_group": "Fm-3m", "property": "electronic permittivity and Born charges", "method": {"name": "HSE06 perturbation theory, with the ions held, on the structure from r²SCAN", "program": "dft", "known_error": "In our tests of HSE06 on 19 crystals without moments, the electronic permittivity was typically 2% from the measured one, and at worst 35% too low."}, "notes": ["The indices and the reflectance, at normal incidence, hold well below the gap and above the vibrations, and the polarisability is by Clausius and Mossotti's relation.", "Tensors have x along a and y in the plane of a and b, and a Born tensor is that of the atom at its site's listed position, with a row for each direction of the field. An element's sites are numbered in the structure's order.", "The structure's stability wasn't tested in HSE06.", "The values leave out spin–orbit coupling.", "The remaining notes are on the crystal's structure and ground state.", "A real form can lie above another if it is made at high pressure or temperature. DFT can also misrank two forms, as r²SCAN puts rutile above anatase, and hcp Co above bcc.", "The gap of a halide in r²SCAN is typically 25 to 35% too narrow, by our tests."], "caution": "The crystal's structure or ground state is in some doubt; see the notes after the results.", "structure": {"cell": {"a": 8.703}, "sites": [["Sn", "4a", 0, 0, 0], ["Sn", "4b", 0.5, 0.5, 0.5], ["F", "24e", 0.2273, 0, 0]], "relaxed_in": "r²SCAN", "starting_structure": "a calculated one from the Materials Project"}, "values": {"electronic_permittivity": 2.3, "refractive_index": 1.52, "principal_refractive_indices": [1.516, 1.516, 1.516], "birefringence": 0.0, "reflectance_below_the_gap": 0.042, "electronic_polarisability_Å3_per_formula_unit": 5.94, "electronic_permittivity_tensor": [[2.3, 0, 0], [0, 2.3, 0], [0, 0, 2.3]], "born_charges_e": [{"site": "Sn1", "mean": 4.3}, {"site": "Sn2", "mean": 3.2}, {"site": "F", "mean": -1.25, "tensor": [[-2.53, 0, 0], [0, -0.61, 0], [0, 0, -0.61]]}]}, "ground_state": {"method": "r²SCAN", "program": "dft", "energy_above_hull_meV_per_atom": 36, "magnetic_order": "none"}, "notes_on_the_results": {"notes": ["The remaining notes are on the crystal's structure and ground state.", "The crystal lies 36 meV per atom above another structure of this formula, one built by analogy with a form of SnGeF₆, in space group C2/c."]}, "run_times": {"this_property": ["HSE06 single point (8 atoms, 16 k-points): 5 s on 16 vCPUs (AMD EPYC).", "HSE06 DFPT permittivity and Born charges with their ground state (8 atoms, 16 k-points, 32-point k-mesh for the field's response in a reduced basis, 384-point k-mesh for the sum of the electric susceptibility, 2×2×2 k-mesh for the exact exchange in that response): 3.8 min on 16 vCPUs (AMD EPYC).", "Together these used 62 vCPU-minutes."]}}